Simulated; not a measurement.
{"formula": "SnSe", "space_group": "Cmcm", "property": "point defect", "of": {"defect": "In on Sn's site"}, "method": {"name": "DD-RSH-CAM supercell at one k-point, with the atoms held where r²SCAN+rVV10 left them after a search in PBEsol, and corrected for its size", "program": "VASP 6.6.1, with our DFT code for the band gap and the permittivities, and pydefect 0.10.1 for the correction", "known_error": "Seventeen donors' levels were 0.19 eV from measured ones on average, but the six deeper than 0.1 eV were 0.4 off and the worst 1.7."}, "notes": ["Charges from +1 to −1 were calculated, in a supercell of 48 atoms whose images lie 11.8 Å apart. There, at one mean-value k-point, away from Γ, VASP relaxed seven defect structures with PBEsol, and then, with r²SCAN+rVV10, the best at each charge that the defect held. A relaxation stops, often at its first step in the second functional, once it is predicted to gain under 4 meV more in the first or 8 meV in the second, and that gain is counted. One that runs out of steps may have up to 50 meV left. The size correction (after Kumagai and Oba) uses a static permittivity taken as 21 to over 200 by axis. In our DFT code's perturbation theory with r²SCAN a polar vibration is imaginary, at 68i cm⁻¹, so the crystal has no static permittivity of its own, and that vibration is taken as real and very soft.", "Only the nearest neighbours are listed, so longer bonds may be left out.", "The remaining notes are on the crystal's structure and ground state.", "A real form can lie above another if it is made at high pressure or temperature. DFT can also misrank two forms, as r²SCAN puts rutile above anatase, and hcp Co above bcc."], "caution": "Some of these results are doubtful; see the notes after them.", "values": {"host_band_gap_eV": 0.33}, "structure": {"cell": {"a": 4.249, "b": 11.787, "c": 4.224}, "sites": [["Sn", "4c", 0, 0.1252, 0.25], ["Se", "4c", 0, 0.3547, 0.25]], "relaxed_in": "r²SCAN+rVV10", "starting_structure": "a calculated one from the Materials Project"}, "ground_state": {"method": "r²SCAN+rVV10", "program": "our DFT code", "energy_above_hull_meV_per_atom": 20, "magnetic_order": "none"}, "notes_on_the_results": {"notes": ["By its imaginary polar vibration the perfect crystal would distort at 0 K, and these numbers are for the undistorted form.", "VASP then ran DD-RSH-CAM on three of the defect's structures and on the perfect cell, with the atoms held. Those are the states that were stable in r²SCAN or might become so, and the hybrid hasn't tested any other charge. The valence-band top is the perfect cell's highest level, moved by r²SCAN's step from its k-point to the true top, and the gap of 0.3 eV is DD-RSH-CAM's by our DFT code. These values leave out spin–orbit coupling, which narrows the ground state's gap by 0.03 eV. DD-RSH-CAM's share of exact exchange falls from 100% at short range to 5% at long range, which is the inverse of the crystal's electronic permittivity, and is half way between at 0.4 Å.", "A carrier is widely spread in the hybrid. In so small a cell its exchange with itself and the size correction then make its level too deep, so that isn't settled. In our tests such acceptors came out 0.15 to 0.35 eV deeper than measured.", "As the Fermi level rises through the gap, the defect's charge goes from 0 to −1. (0/−1) isn't settled, and came out 0.08 eV above the valence-band top and 0.25 eV below the conduction-band bottom. No positive state was found to be stable in the gap (though the crossing (+1/0) lies only 0.08 eV inside the valence band).", "Counting from the valence-band top, the study from r²SCAN+rVV10's energies, in HSE06's gap of 0.5 eV, has (0/−1) shallow, under 0.01 eV from the valence-band top by a hydrogen-like model.", "At a charge of −1, it has 6 Se at 2.92 to 3.48 Å and 2 Sn at 3.36 Å, where Sn had 5 Se at 2.70 to 3.01 Å. At a charge of 0, with one unpaired electron and 40% of the atoms' spin on one In and one Se, it has 5 Se at 2.78 to 3.37 Å and 2 Sn at 3.38 Å, where Sn had 5 Se at 2.70 to 3.01 Å.", "At a charge of 0 a carrier has a wide orbital, which in so small a cell gains up to 0.09 eV too much by exchange with itself, so it may be bound that much less.", "The remaining notes are on the crystal's structure and ground state.", "The crystal lies 20 meV per atom above another structure of this formula, one from the Materials Project in space group Pnma.", "In r²SCAN+rVV10, a gap as narrow as this crystal's is often half the real one, or less."]}, "run_times": {"this_property": ["Our DFT code, r²SCAN DFPT permittivity and Born charges with their ground state (4 atoms, 420 k-points, 990-point k-mesh for the density and further k-points of its own for the field's response): 67 s on 16 vCPUs (AMD EPYC).", "Our DFT code, RPA@r²SCAN dielectric matrix at one q-point with its ground state (4 atoms, 6 k-points, 949 empty bands, 150 eV screening cutoff): 8 s on 16 vCPUs (AMD EPYC).", "Our DFT code, DD-RSH-CAM single point (4 atoms, 189 k-points): 37 s on 16 vCPUs (AMD EPYC).", "Our DFT code, DD-RSH-CAM's screened stand-in single point with band energies, 3 runs (4 atoms, 189 k-points): from 70 s (bands at 8 k-points) to 85 s (bands at 9 k-points) on 16 vCPUs (AMD EPYC), summing to 4.0 min.", "Our DFT code, r²SCAN single point, 2 runs (4 atoms): 4 s (120 k-points) and 7 s (420 k-points) on 4 vCPUs (AMD EPYC).", "Our DFT code, r²SCAN single point with band energies, 4 runs (4 atoms): from 5 s (192 k-points, bands at 4 k-points) to 12 s (216 k-points, bands at 203 k-points) on 4 vCPUs (AMD EPYC), summing to 30 s.", "Our DFT code, HSE06 single point with band energies (4 atoms, 189 k-points, bands at 10 k-points): 87 s on 16 vCPUs (AMD EPYC).", "Our DFT code, r²SCAN DFPT Γ-point phonons, permittivity and Born charges with their ground state (4 atoms, 420 k-points, 990-point k-mesh for the density and further k-points of its own for the field's response): 77 s on 16 vCPUs (AMD EPYC).", "pydefect, finite-size charge corrections, 8 runs: 2 to 3 s each on 4 vCPUs (AMD EPYC), summing to 22 s.", "Its runs, timed or not, include those on the perfect crystal, and the semilocal search for the defect's structures."]}}